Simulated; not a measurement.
{"material": "amorphous SiO₂/largely crystalline HfO₂ with an oxide layer of 75% Sn and 25% Y", "family": "dipole layers between amorphous silica and largely crystalline hafnia", "design": {"dopant": "Sn", "codopant": "Y", "share": 25}, "added_cations_1e14_per_cm2": {"Sn": 5.44, "Y": 1.81}, "method": "Learned potentials made this structure. NEP89 quenched the two films, and PET-MAD relaxed them, and then, with every mass set to 25 u, melted the middle of the stack at 5000 K, held it at 3200 K for 4.5 ps, cooled it to 1400 K in 9 ps and then to 100 K, and relaxed it. r²SCAN at 500 eV (PAW, Γ point, dipole correction) then relaxed it for up to 12 steps, towards 0.12 eV/Å. Atoms tagged 0 stayed where the potentials put them, and those tagged 2 moved as one body. The undoped stacks' and crystalline oxides' values were calculated beforehand in the DFT code, with the same PAW files. A threshold shift is the vacuum step of a blank, which is the same stack with a layer of HfO₂, less this stack's.", "check_against_measurements": "This method missed its check: for six elements, differences between mean shifts were 0.32 V off, where 0.25 was allowed and predicting no change gives 0.44. That supports a large change's direction, and not its size. The other quantities are unchecked. No measured shift was compared for Sn. Measured with Y alone, in other stacks: −0.14 V for 0.1 nm of its oxide, and −0.22 V for 0.7 nm (Zheng et al., IEEE Transactions on Electron Devices, 2022).", "limits": "There is no silicon channel, gate metal or fixed charge, and the layer was put at the interface by hand. The potentials have no explicit long-range electrostatics. PET-MAD's energies favour large dipoles more than r²SCAN's do, so it probably exaggerates differences between layers. The slab's free faces can set its gap. The melt's height is fixed by an assumed volume for each oxide, which the added thickness mostly repeats.", "note": "This is one small glass. Its step scatters from glass to glass by 0.6 to 1.2 V, depending on the layer, so only the mean of many is a prediction. A state's shares are as the DFT code divides it among the atoms, and another division would give other shares.", "zero_of_the_shifts": "The blank only adds HfO₂ to HfO₂, which should shift nothing, yet its vacuum step lies 0.26 ± 0.05 V from that of the stack with no layer, for an unknown cause. So the zero of these shifts is unsure by about that much, and those from the blank were mostly more negative than the measured ones. This layer's mean shift is negative from the blank and positive from the stack with no layer, so the calculation doesn't show which way it moves a threshold.", "threshold_shift_of_all_cells_V": {"mean": -0.056, "standard_error": 0.067, "cells": 123, "mean_from_the_stack_with_no_layer": 0.187}, "r2SCAN": {"vacuum_step_hafnia_less_silica_eV": -0.704, "slab_gap_eV": 2.644, "highest_filled_state_shares": {"Si": 0.0, "O": 0.95, "Hf": 0.05, "Y": 0.0, "Sn": 0.0}, "lowest_empty_state_shares": {"Si": 0.02, "O": 0.6, "Hf": 0.04, "Y": 0.01, "Sn": 0.33}, "threshold_shift_V": -0.824, "largest_force_left_eV_per_angstrom": 0.089, "dopants": {"Sn": {"effective_coordination_number": 4.39, "oxygen_bond_angstrom": 1.987, "share_of_its_oxygens_on_Si": 0.41, "share_of_its_oxygens_on_Hf": 0.55}, "Y": {"effective_coordination_number": 5.52, "oxygen_bond_angstrom": 2.29, "share_of_its_oxygens_on_Si": 0.17, "share_of_its_oxygens_on_Hf": 0.83}}, "Si_O_Si_bridges": 42, "oxygens_on_one_Si": 12, "O_O_bonds": 0}, "structure_from_the_learned_potentials": {"cell_angstrom": [10.5, 10.5, 29.0], "elements": "Si O O O O O O O O O Si O Si O O Si Si Si O O O O Si O O O O O Si O O Si O O O Si Si O O O O O O O O Si O Si O O Si Si Si O Si Si Si Si O O Si O O Si O O O Si O O Si O O O Hf Hf Hf O O Hf Hf O O O O Hf O O O Hf O O Hf O O O Hf O O Hf Hf Hf O Hf O O O O Hf O Hf O O O Hf Hf O O O O Hf O Hf O Hf O O O O Hf O O O O O O O Hf O O O O Hf Hf Y O Sn O O O Sn O O O O O O Sn Sn Sn Sn O O Y O O O", "tags": "10111111100010110000100100100100111111000100100010111111100011001100011121121111111122221112121212122121122122222111212221212212122211211121122211111111111111111111111", "positions_angstrom": [[6.931, 4.303, 11.415], [1.604, 3.578, 8.472], [8.95, 1.673, 9.487], [1.942, 2.033, 12.209], [8.329, 5.095, 11.625], [8.237, 9.691, 9.711], [9.051, 0.769, 11.998], [4.244, 5.882, 10.749], [5.247, 9.67, 10.58], [5.848, 6.997, 8.834], [1.526, 3.075, 6.938], [8.261, 9.441, 5.207], [8.73, 2.029, 11.043], [1.726, 1.472, 6.873], [2.069, 4.7, 10.604], [0.072, 4.33, 17.25], [8.939, 3.014, 5.854], [4.393, 4.19, 6.88], [9.164, 0.213, 7.33], [5.529, 4.785, 5.822], [3.357, 0.844, 10.203], [5.599, 0.946, 6.036], [9.341, 0.075, 5.713], [9.515, 8.285, 11.738], [7.541, 5.536, 7.392], [2.897, 3.779, 6.275], [2.894, 5.229, 12.971], [0.413, 10.182, 5.451], [8.28, 0.438, 8.651], [1.52, 7.258, 11.971], [4.138, 5.215, 8.113], [7.196, 8.347, 5.84], [10.296, 5.146, 9.889], [7.06, 8.228, 11.76], [0.501, 8.439, 9.8], [0.585, 8.444, 11.41], [1.704, 8.195, 8.781], [7.29, 2.706, 11.366], [1.435, 9.415, 7.691], [3.192, 10.084, 5.803], [8.231, 4.339, 5.15], [9.925, 3.064, 11.486], [5.116, 2.912, 7.576], [6.744, 0.899, 8.366], [8.287, 7.09, 9.652], [7.1, 5.345, 5.832], [7.702, 2.66, 6.877], [7.386, 6.855, 8.336], [3.074, 8.629, 9.538], [7.171, 6.848, 5.152], [1.302, 5.044, 9.244], [5.092, 5.681, 9.393], [3.396, 1.704, 11.596], [4.038, 3.222, 11.461], [4.035, 9.959, 9.585], [9.89, 4.706, 11.415], [8.256, 8.369, 10.691], [1.708, 10.411, 6.434], [7.702, 8.119, 7.369], [9.097, 1.572, 5.062], [3.381, 4.724, 11.505], [3.104, 1.418, 15.504], [4.488, 10.1, 8.032], [6.295, 1.896, 7.174], [1.654, 6.52, 8.521], [1.251, 9.778, 11.988], [5.653, 8.899, 5.857], [4.717, 10.113, 6.423], [10.487, 3.394, 6.364], [0.211, 5.216, 12.715], [1.514, 6.122, 13.119], [4.51, 8.231, 13.614], [4.624, 5.989, 23.938], [3.918, 7.645, 17.108], [1.232, 1.271, 16.068], [6.062, 9.492, 22.411], [7.284, 9.87, 16.291], [1.085, 5.932, 20.36], [8.673, 6.541, 18.851], [7.485, 0.517, 19.738], [8.258, 6.679, 16.823], [6.406, 4.139, 18.14], [3.906, 4.106, 18.286], [6.582, 1.219, 17.899], [2.182, 5.991, 23.887], [0.812, 2.491, 22.406], [9.874, 9.491, 23.938], [4.948, 0.742, 22.12], [9.441, 8.348, 16.412], [5.079, 2.518, 18.747], [5.952, 2.643, 15.258], [10.196, 7.741, 22.123], [2.092, 7.66, 19.837], [4.949, 7.74, 22.125], [6.406, 10.439, 14.026], [10.198, 4.242, 22.122], [10.048, 9.693, 18.752], [2.182, 2.491, 23.879], [0.966, 8.016, 18.185], [8.728, 4.239, 23.515], [6.065, 2.491, 22.416], [4.98, 5.848, 18.269], [9.874, 5.99, 23.938], [7.351, 7.881, 19.72], [3.68, 2.501, 20.228], [4.948, 4.24, 22.124], [2.224, 0.738, 21.924], [6.525, 2.383, 20.236], [0.813, 5.992, 22.412], [2.182, 9.494, 23.885], [3.476, 4.238, 23.512], [7.433, 2.494, 23.894], [7.476, 4.236, 21.931], [0.297, 0.746, 14.508], [2.372, 4.258, 19.788], [3.345, 9.68, 17.392], [7.476, 0.746, 21.931], [1.157, 2.516, 20.225], [7.475, 7.74, 21.93], [4.623, 9.49, 23.935], [3.476, 0.739, 23.51], [6.254, 6.064, 20.182], [6.062, 5.99, 22.414], [6.474, 7.126, 17.831], [3.477, 7.739, 23.513], [7.432, 9.494, 23.885], [6.181, 9.498, 20.265], [2.226, 4.242, 21.926], [0.963, 9.606, 20.286], [8.727, 7.74, 23.514], [9.876, 2.489, 23.935], [10.196, 0.74, 22.12], [1.38, 4.475, 18.112], [4.958, 5.709, 15.724], [4.623, 2.488, 23.938], [3.282, 9.286, 19.331], [7.788, 4.913, 15.712], [2.361, 0.92, 19.807], [7.433, 5.992, 23.887], [1.268, 0.439, 17.988], [7.834, 9.33, 18.128], [2.225, 7.74, 21.929], [0.813, 9.491, 22.41], [8.728, 0.74, 23.514], [7.9, 4.533, 19.733], [1.498, 6.744, 14.596], [0.817, 7.662, 16.188], [8.478, 0.778, 15.916], [3.786, 1.029, 18.198], [3.516, 6.249, 19.578], [6.142, 4.545, 14.688], [10.246, 5.809, 16.554], [6.022, 4.645, 12.738], [0.231, 3.033, 16.247], [5.087, 9.918, 16.174], [6.258, 4.664, 9.974], [9.223, 3.926, 18.089], [5.659, 9.378, 12.463], [4.846, 1.031, 14.678], [0.413, 0.903, 12.612], [5.026, 7.722, 15.428], [9.217, 1.005, 18.884], [7.046, 7.932, 15.473], [7.976, 2.637, 16.784], [1.91, 9.374, 15.989], [4.309, 0.853, 12.703], [8.837, 9.275, 20.276]]}, "structure_after_r2SCAN": {"cell_angstrom": [10.5, 10.5, 29.0], "elements": "Si O O O O O O O O O Si O Si O O Si Si Si O O O O Si O O O O O Si O O Si O O O Si Si O O O O O O O O Si O Si O O Si Si Si O Si Si Si Si O O Si O O Si O O O Si O O Si O O O Hf Hf Hf O O Hf Hf O O O O Hf O O O Hf O O Hf O O O Hf O O Hf Hf Hf O Hf O O O O Hf O Hf O O O Hf Hf O O O O Hf O Hf O Hf O O O O Hf O O O O O O O Hf O O O O Hf Hf Y O Sn O O O Sn O O O O O O Sn Sn Sn Sn O O Y O O O", "tags": "10111111100010110000100100100100111111000100100010111111100011001100011121121111111122221112121212122121122122222111212221212212122211211121122211111111111111111111111", "positions_angstrom": [[6.896, 4.3, 11.354], [1.604, 3.578, 8.472], [8.939, 1.7, 9.446], [1.858, 2.076, 11.981], [8.295, 5.083, 11.586], [8.266, 9.689, 9.695], [8.98, 0.752, 11.915], [4.274, 5.894, 10.733], [5.212, 9.659, 10.536], [5.848, 6.997, 8.834], [1.526, 3.075, 6.938], [8.261, 9.441, 5.207], [8.668, 2.035, 10.999], [1.726, 1.472, 6.873], [2.071, 4.797, 10.547], [-0.124, 4.419, 16.948], [8.939, 3.014, 5.854], [4.393, 4.19, 6.88], [9.164, 0.213, 7.33], [5.529, 4.785, 5.822], [3.29, 0.813, 10.071], [5.599, 0.946, 6.036], [9.341, 0.075, 5.713], [9.54, 8.273, 11.719], [7.541, 5.536, 7.392], [2.897, 3.779, 6.275], [2.905, 5.15, 12.903], [0.413, 10.182, 5.451], [8.28, 0.438, 8.651], [1.556, 7.275, 11.961], [4.138, 5.215, 8.113], [7.196, 8.347, 5.84], [10.273, 5.129, 9.836], [7.074, 8.261, 11.746], [0.479, 8.307, 9.74], [0.6, 8.411, 11.342], [1.692, 8.146, 8.72], [7.232, 2.701, 11.316], [1.435, 9.415, 7.691], [3.192, 10.084, 5.803], [8.231, 4.339, 5.15], [9.869, 3.059, 11.452], [5.116, 2.912, 7.576], [6.744, 0.899, 8.366], [8.284, 7.087, 9.651], [7.1, 5.345, 5.832], [7.702, 2.66, 6.877], [7.386, 6.855, 8.336], [3.059, 8.565, 9.488], [7.171, 6.848, 5.152], [1.28, 5.054, 9.193], [5.099, 5.679, 9.372], [3.327, 1.707, 11.433], [4.007, 3.201, 11.282], [3.992, 9.915, 9.55], [9.854, 4.699, 11.362], [8.272, 8.374, 10.682], [1.708, 10.411, 6.434], [7.702, 8.119, 7.369], [9.097, 1.572, 5.062], [3.396, 4.711, 11.422], [2.888, 1.643, 15.208], [4.488, 10.1, 8.032], [6.295, 1.896, 7.174], [1.633, 6.489, 8.399], [1.258, 9.801, 11.778], [5.653, 8.899, 5.857], [4.717, 10.113, 6.423], [10.487, 3.394, 6.364], [0.211, 5.219, 12.629], [1.545, 6.072, 13.04], [4.404, 8.203, 13.438], [4.376, 6.041, 23.575], [3.683, 7.688, 16.906], [1.045, 1.429, 15.811], [5.815, 9.544, 22.048], [7.092, 10.037, 15.992], [0.849, 5.973, 19.98], [8.46, 6.625, 18.523], [7.274, 0.56, 19.408], [8.091, 6.812, 16.489], [6.244, 4.165, 17.808], [3.739, 4.153, 17.965], [6.398, 1.186, 17.502], [1.935, 6.043, 23.523], [0.565, 2.543, 22.043], [9.627, 9.542, 23.574], [4.7, 0.794, 21.757], [9.31, 8.386, 15.962], [4.886, 2.553, 18.373], [5.767, 2.687, 15.098], [9.949, 7.793, 21.76], [1.88, 7.689, 19.503], [4.702, 7.792, 21.761], [6.279, 10.554, 13.89], [9.951, 4.294, 21.759], [9.84, 9.78, 18.413], [1.935, 2.543, 23.516], [0.778, 8.118, 17.846], [8.481, 4.291, 23.152], [5.818, 2.542, 22.053], [4.797, 5.887, 17.977], [9.627, 6.042, 23.574], [7.139, 7.948, 19.373], [3.487, 2.551, 19.872], [4.701, 4.291, 21.76], [1.976, 0.79, 21.561], [6.303, 2.412, 19.866], [0.566, 6.044, 22.048], [1.935, 9.546, 23.521], [3.229, 4.29, 23.149], [7.186, 2.545, 23.53], [7.229, 4.288, 21.568], [0.198, 0.758, 14.276], [2.18, 4.308, 19.435], [3.093, 9.712, 17.123], [7.228, 0.798, 21.568], [0.945, 2.562, 19.863], [7.228, 7.792, 21.567], [4.376, 9.542, 23.572], [3.229, 0.791, 23.146], [6.026, 6.129, 19.826], [5.815, 6.041, 22.05], [6.245, 7.203, 17.478], [3.23, 7.791, 23.15], [7.185, 9.546, 23.521], [5.948, 9.559, 19.872], [1.979, 4.294, 21.562], [0.706, 9.656, 19.941], [8.48, 7.792, 23.15], [9.629, 2.541, 23.572], [9.949, 0.792, 21.756], [1.256, 4.457, 17.708], [4.781, 5.756, 15.572], [4.376, 2.54, 23.575], [3.039, 9.366, 19.071], [7.649, 5.002, 15.461], [2.171, 0.983, 19.484], [7.186, 6.044, 23.523], [1.068, 0.491, 17.655], [7.722, 9.304, 17.75], [1.978, 7.792, 21.566], [0.566, 9.543, 22.047], [8.481, 0.792, 23.151], [7.694, 4.618, 19.404], [1.57, 6.624, 14.54], [0.67, 7.725, 15.871], [8.409, 0.833, 15.645], [3.576, 1.076, 17.846], [3.296, 6.278, 19.268], [5.965, 4.584, 14.565], [10.06, 5.89, 16.278], [5.926, 4.654, 12.616], [-0.092, 3.115, 15.927], [4.816, 9.972, 15.897], [6.266, 4.646, 9.894], [9.096, 4.009, 17.868], [5.617, 9.358, 12.404], [4.64, 1.109, 14.508], [0.375, 0.901, 12.395], [4.865, 7.777, 15.293], [8.974, 1.095, 18.489], [6.858, 8.052, 15.188], [7.922, 2.664, 16.564], [1.768, 9.409, 15.641], [4.178, 0.853, 12.562], [8.594, 9.394, 19.944]]}, "run_times": ["melt and quench of 2 cells with the learned potential PET-MAD, 64 runs (167 atoms): 2,192 to 5,399 s each on 4 vCPUs (AMD EPYC, Intel Xeon).", "r²SCAN relaxation, 127 runs (167 atoms): 117 to 1,279 s each on 16 vCPUs (AMD EPYC, Intel Xeon).", "HSE06 single point, 4 runs (167 atoms): 496 to 995 s each on 16 vCPUs (AMD EPYC, Intel Xeon)."]}